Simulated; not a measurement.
{"formula": "CaZrIr", "space_group": "P4/nmm", "property": "relaxed structure and formation energy", "method": {"name": "r²SCAN", "program": "dft", "known_error": "On alloys and other crystals with few anions or none in our tests, it missed measured formation enthalpies by 0.05 eV per atom and volumes by 1.5% on average. Its competing phases and elements may have used one too. Put on one zero, their energies agreed within 0.13 meV per atom in nine of ten, but about one magnetic run in fifty ended in another state."}, "notes": ["A learned potential took the relaxation's first steps, and DFT finished it. No distortion of lower symmetry was looked for, except any that an order of spins or orbitals brings, so the crystal may be unstable against one.", "The values with spin–orbit coupling rest on a further run, with no atom moved. All the others leave it out.", "The hull is built from a list of measured and predicted phases of these elements, in the same method. Most of those were relaxed by a learned potential and then loosely by DFT, which in a few left the potential's cell as it was.", "In our tests the cohesive energies of 22 transition metals missed by 0.4 eV per atom on average, and a compound carries its elements' errors in proportion.", "The states at the Fermi level are averaged over about 0.1 eV.", "The formation energy is relative to fcc Ca, ω-Zr (lower in r²SCAN than its usual form) and fcc Ir.", "Our list of phases has no other structure of this formula, so none was compared."], "structure": {"origin_choice": 2, "cell": {"a": 4.593, "c": 7.023}, "sites": [["Ca", "2c", 0.25, 0.25, 0.3705], ["Zr", "2a", 0.75, 0.25, 0], ["Ir", "2c", 0.25, 0.25, 0.8078]], "relaxed_in": "r²SCAN", "before_relaxation": {"source": "a calculated one from the Alexandria database", "space_group": "P4/nmm", "origin_choice": 2, "cell": {"a": 4.611, "c": 7.078}, "sites": [["Ca", "2c", 0.25, 0.25, 0.3689], ["Zr", "2a", 0.75, 0.25, 0], ["Ir", "2c", 0.25, 0.25, 0.8057]]}}, "values": {"formation_energy_eV_per_atom": -0.63, "energy_above_hull_meV_per_atom": 18, "cohesive_energy_eV_per_atom": 5.6, "band_gap_eV": 0.0, "states_at_fermi_level_per_eV_per_atom": 1.2, "unenhanced_sommerfeld_coefficient_mJ_per_K2_per_mol_of_atoms": 2.83, "density_g_per_cm3": 7.25, "volume_Å3_per_atom": 24.69, "magnetic_order": "none", "formation_energy_with_spin_orbit_eV_per_atom": -0.625, "band_gap_with_spin_orbit_eV": 0.0, "states_at_fermi_level_with_spin_orbit_per_eV_per_atom": 1.2, "dimensions_of_bonding": 3, "is_polar": false, "nearest_neighbours_Å": {"Zr–Ir": 2.66, "Ca–Ir": 3.07}, "neighbours": {"Ca": "5 Ir (1 at 3.07 and 4 at 3.48 Å), 4 Zr at 3.47 Å and 4 Ca at 3.72 Å", "Zr": "4 Ir at 2.66 Å, 4 Zr at 3.25 Å and 4 Ca at 3.47 Å [distorted cuboctahedron]", "Ir": "4 Zr at 2.66 Å and 5 Ca (1 at 3.07 and 4 at 3.48 Å)"}, "lowest_mixture_of_other_formulas": [{"formula": "ZrIr", "space_group": "Cmcm", "share_of_atoms": 0.667, "formation_energy_eV_per_atom": -0.972, "structure_is_from": "the Materials Project"}, {"formula": "Ca", "share_of_atoms": 0.333}], "energy_above_that_mixture_meV_per_atom": 18}, "notes_on_the_results": {"notes": ["The relaxed crystal is itself among the listed phases, one from Alexandria.", "No lower state came from starting with parallel or opposed spins. The first, coarse run had moments, which died in the relaxation."]}, "run_times": {"relaxation_and_ground_state": ["The learned potential PET-MAD, first guess at the structure, which DFT may not use (6 atoms): 13 s on 4 vCPUs (AMD EPYC).", "r²SCAN single point, 17 runs: from 10 s (6 atoms, 216 k-points, spin-polarised, light settings) to 32 s (12 atoms, 128 k-points, spin-polarised, light settings) on 4 vCPUs (AMD EPYC), summing to 5.6 min.", "r²SCAN relaxation, 2 runs (6 atoms, 256 k-points, spin-polarised, 5 steps): 13 to 15 s each on 16 vCPUs (AMD EPYC).", "r²SCAN single point with band energies (6 atoms, 294 k-points, bands at 157 k-points): 16 s on 4 vCPUs (AMD EPYC).", "r²SCAN single point with density of states (6 atoms, 128 k-points, 1,024-point k-mesh for the density of states): 15 s on 4 vCPUs (AMD EPYC).", "r²SCAN+SOC single point with density of states (6 atoms, 128 k-points, 1,024-point k-mesh for the density of states): 23 s on 16 vCPUs (AMD EPYC).", "Together these used 39 vCPU-minutes."]}}